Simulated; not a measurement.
{"formula": "LaTa3O9", "space_group": "C2/m", "property": "point defect", "of": {"defect": "interstitial H"}, "method": {"name": "HSE06 supercell at one k-point, with the atoms held where r²SCAN left them after a search in PBEsol, and corrected for its size", "program": "VASP 6.6.1, with our DFT code for the band gap and the permittivities, and pydefect 0.10.1 for the correction", "known_error": "Hydrogen's levels were 0.09 eV from measured ones on average in eight semiconductors, though in wide gaps it came out deep where a shallow state is also seen."}, "notes": ["Charges from +1 to −1 were calculated, in a supercell of 78 atoms whose images lie 9.7 Å apart. There, at one mean-value k-point, away from Γ, VASP relaxed eleven defect structures with PBEsol, and then, with r²SCAN, the best at each charge that the defect held. A relaxation stops, often at its first step in the second functional, once it is predicted to gain under 4 meV more in the first or 8 meV in the second, and that gain is counted. One that runs out of steps may have up to 50 meV left. The size correction (after Kumagai and Oba) uses a static permittivity of 58 to 131 by axis.", "Only its likeliest places were calculated, so a lower one may have been missed. Only the nearest neighbours are listed, so longer bonds may be left out.", "A shallow level's depth isn't the hybrid's own, since the model takes its mass and permittivity from the study in r²SCAN. In such a compound of Ta, HSE06's gap may be too wide as well as too narrow, and the levels' depths err with it.", "The remaining notes are on the crystal's structure and ground state.", "The gap in r²SCAN is typically 20 to 30% too narrow, by our tests."], "caution": "Some of these results are doubtful; see the notes after them.", "structure": {"cell": {"a": 16.651, "b": 5.541, "c": 9.689, "beta": 125.02}, "sites": [["La", "4i", 0.1681, 0, 0.0008], ["Ta", "4i", 0.0846, 0, 0.2518], ["Ta", "4i", 0.2473, 0, 0.734], ["Ta", "4i", 0.424, 0, 0.26], ["O", "2a", 0, 0, 0], ["O", "2d", 0, 0.5, 0.5], ["O", "4i", 0.1656, 0, 0.4963], ["O", "4i", 0.3248, 0, 0.0004], ["O", "8j", 0.0091, 0.2406, 0.7673], ["O", "8j", 0.165, 0.2412, 0.233], ["O", "8j", 0.1734, 0.2495, 0.7703]], "relaxed_in": "r²SCAN", "starting_structure": "a calculated one from the Materials Project"}, "values": {"host_band_gap_eV": 3.79, "stable_charges": [1, 0], "transition_levels": [{"charges": "+1/0", "above_valence_band_eV": 3.79, "below_conduction_band_eV": 0.0, "kind": "shallow donor"}]}, "ground_state": {"method": "r²SCAN", "program": "our DFT code", "energy_above_hull_meV_per_atom": 16, "magnetic_order": "none"}, "notes_on_the_results": {"notes": ["VASP then ran HSE06 on three of the defect's structures and on the perfect cell, with the atoms held. Those are the states that were stable in r²SCAN or might become so, and the hybrid hasn't tested any other charge. The valence-band top is the perfect cell's highest level, moved by r²SCAN's step from its k-point to the true top, and the gap of 3.8 eV is HSE06's by our DFT code. These values leave out spin–orbit coupling, which narrows the ground state's gap by 0.05 eV.", "As the Fermi level rises through the gap, the defect's charge goes from +1 to 0. (+1/0) is shallow: no deeper state of its electron was found, and a hydrogen-like model with a calculated band mass of 0.51 free-electron masses binds it by under 0.01 eV. No negative state was found to be stable in the gap (though the crossing (+1/−1) lies only 0.32 eV inside the conduction band).", "Counting from the valence-band top, the study from r²SCAN's energies, in the same gap, has (+1/0) shallow, under 0.01 eV from the conduction-band bottom by a hydrogen-like model.", "At a charge of +1, it has 1 O at 0.97 Å.", "In HSE06 some of the charge is in a band at a charge of 0, so that state is left out.", "These further numbers aren't settled. A state at a charge of 0 isn't counted, since some of the charge is in a band. If it is counted, then by HSE06's own states, at +1, 0 and −1, (+1/0) lies 0.24 eV inside the conduction band. The energy of so spread an electron depends on the cell. At its one k-point, the perfect crystal's lowest empty level lies 0.36 eV above the conduction-band bottom, and the electron gains up to 0.12 eV by exchange with itself.", "The remaining notes are on the crystal's structure and ground state.", "The crystal lies 16 meV per atom above another structure of this formula, one built by analogy with a form of PrTa₃O₉, in space group P2_1/m.", "Another structure of this formula, a measured one (COD 1540895) in space group Pnma, lies 12 meV per atom below the crystal."]}, "run_times": {"this_property": ["Our DFT code, r²SCAN single point (26 atoms, 36 k-points): 16 s on 4 vCPUs (AMD EPYC).", "Our DFT code, HSE06 single point with band energies (26 atoms, 36 k-points, bands at 4 k-points): 4.8 min on 16 vCPUs (AMD EPYC).", "Our DFT code, r²SCAN single point with band energies (26 atoms, 72 k-points, bands at 4 k-points): 10 s on 16 vCPUs (AMD EPYC).", "Our DFT code, r²SCAN DFPT Γ-point phonons, permittivity and Born charges with their ground state (26 atoms, 36 k-points, further k-points of its own for the field's response): 1.9 min on 16 vCPUs (AMD EPYC).", "Our DFT code, r²SCAN DFPT Γ-point phonons with their ground state (26 atoms, 108 k-points): 2.4 min on 16 vCPUs (AMD EPYC).", "pydefect, finite-size charge corrections, 14 runs: 2 s each on 4 vCPUs, summing to 28 s.", "Its runs, timed or not, include those on the perfect crystal, and the semilocal search for the defect's structures."]}}